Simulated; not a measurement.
{"reaction": "[VO₂(OH)₂]⁻ + C₂H₂O₄ ⇌ [VO₂(C₂O₄)(H₂O)]⁻ + H₂O", "what": "Exchange of hydroxide, oxide or water for C₂H₂O₄, to give V(V) with 1 × oxalate, at a net charge of −1", "ligand": {"name": "oxalate", "as_a_neutral_molecule": "C₂H₂O₄", "SMILES_without_its_movable_protons,_and_with_its_donors_numbered": "[O-:1]C(=[O:2])C([O-:3])=[O:4]"}, "about": "An equilibrium in water at 25 °C and infinite dilution, of the sort that decides what wet etches, cleans and polishes dissolve and keep in solution. A complex here has one central atom, and is given in its lowest form found, with whatever number of bound waters that has. Ions and ligands are crossed to fill series, so many of these species would really precipitate, polymerise or react further, or form too slowly to be seen, and none of that is considered.", "series": ["Exchange of hydroxide, oxide or water for C₂H₂O₄, to give M(V) with 1 × oxalate, at a net charge of −1", "Exchange of hydroxide, oxide or water for L, with a charge of 0, to give V(V) with 1 × L, at a net charge of −1", "Exchange of hydroxide, oxide or water for C₂H₂O₄, to give V(V) with n × oxalate, at a net charge of −1", "Exchange of hydroxide, oxide or water for C₂H₂O₄, to give V(V) with 1 × oxalate, at a net charge of q"], "method": {"solvent": "There are two models of the water, both inside a continuum. The fuller one gives each solute 12 explicit outer waters, beyond any that are bound to its centre. The other has no outer waters. The continuum has no hydrogen bonds, and hydrates small or highly charged ions too weakly, so without outer waters a reaction that neutralises charge is often too favourable by many powers of ten.", "structures": "The learned potential OrbMol-v2, with a cheap continuum and corrections from DFT, searched the number of bound waters, the donors, the protons' places, the shape and the conformation. The lowest forms were then relaxed in B3LYP-D4 by PySCF, in C-PCM water with SMD's radii, with def2-SVP on H to F, def2-TZVP on heavier atoms (less the main groups' f functions), and diffuse functions on N, chalcogens and halogens. They were ranked by their free energy in ωB97M-V, the main method, less 8 kJ/mol for each bound water, which is our estimate of its gain from outer waters. The lowest was given outer waters, as were any close second and any likely form with one or two more bound waters, which may last only among outer ones. The lowest of those was then taken, by that method and the potential's vibrations, or by DFT's own where those were in doubt. It's used in every method. The model with no outer waters uses the form from which that cluster was begun, which needn't be its own lowest. Except under its clusters, a species is described below as it is with no outer waters.", "outer_waters": "The learned potential searched about 250 arrangements of the outer waters on that form, and B3LYP-D4 relaxed the whole of the likeliest cluster in which the solute keeps its protons and ligands. Its vibrations are from one-sided differences of DFT's forces, less the potential's estimate of their anharmonic error. A solute X has the chemical potential of X(H₂O)₁₂, less that of (H₂O)₁₂ at a twelfth of the liquid's concentration. One minimum so stands for the liquid's many arrangements. Bound waters may come off as it relaxes, which leaves more than 12 outer ones, and those further ones are subtracted at water's own chemical potential. The solute's conformation isn't searched again among the waters, so it may keep an inner hydrogen bond that they would really open. A free ligand, or an ion with only water's ligands, usually has the mean of two or three independent searches. Any CCSD(T) value with outer waters is ωB97M-V's, plus what CCSD(T) changes in the reaction without them, in which each proton is for this counted as H₃O⁺ less H₂O. There is none if a species has another form among the waters.", "free_energies": "All methods share the terms for nuclear motion: a rigid rotor with B3LYP-D4's unscaled harmonic vibrations, from differences of its forces, with Grimme's free-rotor entropy for modes under about 100 cm⁻¹. Small imaginary wavenumbers, which waters' nearly free turns often give, count as real. The terms include the spin's multiplicity and the symmetry number, which for a complex and its clusters is that of its donors on the nearest ideal polyhedron, halved if it's chiral and its ligand isn't. A linear complex has the whole molecule's, if that is larger. Other forms, conformers and orbital degeneracy aren't counted. Solutes are at 1 mol/L, and water is the pure liquid.", "stand_ins": "So it searched again, with a closed-shell element standing in for the centre, for the forms and outer waters of [VO₂(OH)₂]⁻, and for the forms and outer waters of [VO₂(C₂O₄)(H₂O)]⁻. DFT relaxed both results with the real element, and the second was taken if it was clearly lower or a new form.", "energies": "Final energies are single points by PySCF, in the def2-TZVPD basis with density fitting, in SMD's continuum of water at 25 °C, with SMD18's radii for Br and I and at least 2 Å for each metal. Elements past Kr have def2's scalar-relativistic core potentials, and there is no other relativity, no spin–orbit coupling and no counterpoise correction. The second continuum is C-PCM, with 1.2 times the van der Waals radii (1.32 Å for H, and at least 2.4 Å for metals) and no surface tensions. The values in a vacuum are on the same structures. There most ions with two or more negative charges don't bind their last electrons, which only the basis holds in. CCSD(T) is a composite estimate of its basis limit in a vacuum, with ωB97M-V's solvation energy added: Hartree–Fock in quadruple zeta, MP2's correlation extrapolated from triple and quadruple zeta (both by PySCF), and Psi4's DLPNO-CCSD(T) less its local MP2 in triple zeta, with its normal cut-offs, but for a tight one on pairs and looser ones on triples. The bases are jun-cc-pV(n+d)Z for H, B to F and Al to Cl, cc-pwCVnZ for the d block, and aug-cc-pwCVnZ less its highest diffuse shell for the heavier p block, with core potentials from Cu on. The d block's outer cores and the heavier p block's d shells are correlated, and other cores are frozen. On 14 small reactions of ours, the local approximation was 0.014 eV (0.6% of their mean size) from canonical CCSD(T) on average, and at most 0.04 eV (3%), and bound every complex a little too weakly. The local approximation can err more for a metal's oxo ions than for other species. On seven such reactions it was within 0.04 eV of canonical CCSD(T) for four, and off by 1.0, 2.2 and 2.3 powers of ten for the rest, the last being for HMnO₄'s pKa with no outer waters, which it puts at −2.0 against the canonical −4.3 (about 50% off).", "water": "With outer waters, a water molecule's chemical potential is the step from (H₂O)₁₂ to (H₂O)₁₃, by the means of about 16 searches of each. Without them, it's that of one molecule in the continuum, at 55.34 mol/L.", "properties": "Charges, spins and Wiberg's bond orders are of ωB97M-V's orbitals in SMD, in intrinsic atomic orbitals that are built on the free atoms' Hartree–Fock orbitals. The frontier levels are that calculation's too, where the lowest empty one is often a diffuse state, and the dipole is about the centre of mass.", "tests": "Of 464 species that were searched again with twice the starts, 13 came out over 14 kJ/mol lower with outer waters, which is 2.5 powers of ten in a constant, and 13 as much higher. The largest fall was 25 kJ/mol. Of 925 searches of outer waters on ions that had several, 1 ended over 25 kJ/mol above their middle one, or the lower of two. Such a stray is left out, but wouldn't be noticed in a complex with a ligand, which nearly always has only one. In 189 reactions with no outer waters, ωB97M-V/def2-QZVPPD was 2.9 kJ/mol from the main method on average (4.2% of their free energies' mean size). In 189 reactions with no outer waters, ωB97M-V by Psi4 was 0.9 kJ/mol from the main method on average (1.3% of their free energies' mean size).", "runs": "The runs below include those on rival forms, whose warnings needn't apply to the forms that are used."}, "doubts": ["Some of these results are doubtful; see the notes after them."], "results": [{"model": "with 12 outer waters", "equation": "[VO₂(OH)₂]⁻ + C₂H₂O₄ ⇌ [VO₂(C₂O₄)(H₂O)]⁻ + H₂O", "known_error": "We found too few measured constants of this sort to check it. As a rough guide, this is the check of our binding constants. Against 553 binding constants that were measured, or follow from measured constants, ωB97M-V's values with 12 outer waters were 2.5 powers of ten off on average (50% of their mean size), with a mean error of +1.8.", "scatter": "Independent searches of one solute's outer waters scatter by about 6 kJ/mol, which here is a standard deviation of about 1.3 in the value.", "log₁₀ K of exchange": {"ωB97M-V": 8.1, "PBE0-D3(BJ)": 6.7, "r²SCAN-D4": 6.3}}, {"model": "with no outer waters", "equation": "[VO₂(OH)₂]⁻ + C₂H₂O₄ ⇌ [VO₂(C₂O₄)(H₂O)]⁻ + H₂O", "known_error": "We found too few measured constants of this sort to check it. As a rough guide, this is the check of our binding constants. Against 553 binding constants that were measured, or follow from measured constants, ωB97M-V's values with no outer waters were 9.3 powers of ten off on average (185% of their mean size), with a mean error of +9.3.", "log₁₀ K of exchange": {"ωB97M-V": 7.6, "PBE0-D3(BJ)": 6.9, "r²SCAN-D4": 7.4, "LC-ωPBE-D3(BJ)": 8.0}, "in_another_continuum": {"ωB97M-V in C-PCM": 7.9}}], "free_energy's_parts_kJ_per_mol": {"ωB97M-V energy in a vacuum": -72.5, "ωB97M-V SMD solvation": 9.0, "B3LYP-D4 nuclear motion, with spin and symmetry": 20.2, "total with no outer waters": -43.2, "ωB97M-V change to the model with outer waters": -2.9, "total with 12 outer waters": -46.1}, "species": [{"species": "[VO₂(OH)₂]⁻", "spin": "singlet", "coordination_number": 4, "shape": "tetrahedral", "bonds_to_the_centre": [{"donor": "O", "B3LYP-D4_lengths_Å": [1.628, 1.633], "ωB97M-V_bond_orders": [1.69, 1.68]}, {"donor": "OH", "B3LYP-D4_lengths_Å": [1.829, 1.829], "ωB97M-V_bond_orders": [0.76, 0.76]}], "ωB97M-V_charges_e": {"V": 1.43, "OH, on average": -0.47, "O, on average": -0.75}, "most_positive_proton": {"on": "O", "ωB97M-V_charge_e": 0.404, "B3LYP-D4_bond_length_Å": 0.971}, "ωB97M-V_levels_eV": {"highest filled": -10.254, "lowest empty": 0.835}, "ωB97M-V_dipole_D": 5.62, "ωB97M-V_SMD_solvation_energy_kJ_per_mol": -290.9, "CCSD_T1_diagnostic": 0.0321, "B3LYP-D4_zero_point_energy_kJ_per_mol": 84.0, "symmetry_number": 2, "searched": {"relaxations by the learned potential": 528, "constitutions ranked by DFT": 24, "forms that DFT began to relax": 11}, "its_clusters_with_outer_waters": [{"hydrogen_bonds_given_to_the_outer_waters": 2, "hydrogen_bonds_taken_from_them": 6, "ωB97M-V_charge_on_them_e": -0.19, "B3LYP-D4_bonds_to_the_centre_Å": {"O": [1.629, 1.656], "OH": [1.798, 1.811]}, "ωB97M-V_chemical_potential_less_that_with_no_outer_waters_kJ_per_mol": 3.6}, {"hydrogen_bonds_given_to_the_outer_waters": 2, "hydrogen_bonds_taken_from_them": 6, "ωB97M-V_charge_on_them_e": -0.18, "B3LYP-D4_bonds_to_the_centre_Å": {"O": [1.641, 1.649], "OH": [1.788, 1.813]}, "ωB97M-V_chemical_potential_less_that_with_no_outer_waters_kJ_per_mol": 5.6}, {"hydrogen_bonds_given_to_the_outer_waters": 2, "hydrogen_bonds_taken_from_them": 7, "ωB97M-V_charge_on_them_e": -0.22, "B3LYP-D4_bonds_to_the_centre_Å": {"O": [1.627, 1.655], "OH": [1.791, 1.824]}, "ωB97M-V_chemical_potential_less_that_with_no_outer_waters_kJ_per_mol": 5.6}]}, {"species": "C₂H₂O₄", "spin": "singlet", "the_ligands'_movable_protons_are_on": {"carboxyl O": 2}, "most_positive_proton": {"on": "O", "ωB97M-V_charge_e": 0.444, "B3LYP-D4_bond_length_Å": 0.978}, "ωB97M-V_most_negative_donor's_charge_e": -0.55, "ωB97M-V_levels_eV": {"highest filled": -10.83, "lowest empty": 0.26}, "ωB97M-V_dipole_D": 4.28, "ωB97M-V_SMD_solvation_energy_kJ_per_mol": -45.9, "CCSD_T1_diagnostic": 0.0162, "B3LYP-D4_zero_point_energy_kJ_per_mol": 126.8, "symmetry_number": 1, "searched": {"relaxations by the learned potential": 176, "constitutions ranked by DFT": 1, "forms that DFT began to relax": 4}, "its_clusters_with_outer_waters": [{"hydrogen_bonds_given_to_the_outer_waters": 2, "hydrogen_bonds_taken_from_them": 3, "ωB97M-V_charge_on_them_e": 0.19, "ωB97M-V_chemical_potential_less_that_with_no_outer_waters_kJ_per_mol": -1.9}, {"hydrogen_bonds_given_to_the_outer_waters": 2, "hydrogen_bonds_taken_from_them": 2, "ωB97M-V_charge_on_them_e": 0.16, "ωB97M-V_chemical_potential_less_that_with_no_outer_waters_kJ_per_mol": -6.9}, {"hydrogen_bonds_given_to_the_outer_waters": 2, "hydrogen_bonds_taken_from_them": 4, "ωB97M-V_charge_on_them_e": 0.23, "ωB97M-V_chemical_potential_less_that_with_no_outer_waters_kJ_per_mol": -8.8}]}, {"species": "[VO₂(C₂O₄)(H₂O)]⁻", "spin": "singlet", "coordination_number": 5, "shape": "distorted trigonal bipyramidal", "opposite_each_other": ["H₂O and carboxyl O of C₂O₄"], "bonds_to_the_centre": [{"donor": "carboxyl O of C₂O₄", "B3LYP-D4_lengths_Å": [1.972, 2.003], "ωB97M-V_bond_orders": [0.47, 0.4]}, {"donor": "O", "B3LYP-D4_lengths_Å": [1.611, 1.614], "ωB97M-V_bond_orders": [1.84, 1.83]}, {"donor": "H₂O", "B3LYP-D4_lengths_Å": [2.09], "ωB97M-V_bond_orders": [0.3]}], "ωB97M-V_charges_e": {"V": 1.42, "C₂O₄": -1.37, "O, on average": -0.62, "H₂O": 0.2}, "most_positive_proton": {"on": "O", "ωB97M-V_charge_e": 0.448, "B3LYP-D4_bond_length_Å": 0.973}, "ωB97M-V_levels_eV": {"highest filled": -10.121, "lowest empty": -0.061}, "ωB97M-V_dipole_D": 11.74, "ωB97M-V_SMD_solvation_energy_kJ_per_mol": -296.9, "CCSD_T1_diagnostic": 0.0286, "B3LYP-D4_zero_point_energy_kJ_per_mol": 153.6, "symmetry_number": 1, "searched": {"relaxations by the learned potential": 440, "constitutions ranked by DFT": 58, "forms that DFT began to relax": 18}, "other_forms": [{"form": "[VO(C₂O₄)(OH)₂(H₂O)]⁻", "spin": "singlet", "shape": "octahedral", "donors": {"carboxyl O of C₂O₄": 2, "H₂O": 1, "OH": 2, "O": 1}, "free_energy_above_it_with_no_outer_waters_kJ_per_mol": {"ωB97M-V": 10.8, "PBE0-D3(BJ)": 11.1, "r²SCAN-D4": -0.7, "LC-ωPBE-D3(BJ)": 16.4}}, {"form": "[VO₂(C₂O₄)(H₂O)₂]⁻", "spin": "singlet", "shape": "octahedral", "donors": {"carboxyl O of C₂O₄": 2, "H₂O": 2, "O": 2}, "free_energy_above_it_with_no_outer_waters_kJ_per_mol": {"ωB97M-V": 19.5, "PBE0-D3(BJ)": 24.9, "r²SCAN-D4": 17.8, "LC-ωPBE-D3(BJ)": 23.9}}], "B3LYP-D4_harmonic_wavenumbers_cm⁻¹": "57 81 125 141 202 230 252 261 263 312 346 384 425 484 522 560 594 716 784 849 908 960 1004 1274 1388 1585 1712 1737 3726 3801", "B3LYP-D4_atoms_Å": "V 0.000 0.000 0.000; O 3.667 -1.667 0.037; C 2.478 -1.391 0.099; O 1.954 -0.229 -0.127; C 1.398 -2.447 0.472; O 0.210 -1.934 0.478; O 1.685 -3.609 0.721; O -0.037 1.264 1.003; O -0.322 0.474 -1.506; O -1.941 -0.577 0.519; H -2.628 0.090 0.342; H -2.250 -1.402 0.106", "forms_compared_with_outer_waters": {"about": "Each is from its own search, and as DFT left it. Their free energies are by ωB97M-V and the learned potential's vibrations, and are unsure by about 10 kJ/mol. ", "forms": [{"form": "[VO₂(C₂O₄)(H₂O)]⁻", "spin": "singlet", "shape": "trigonal bipyramidal", "donors": {"carboxyl O of C₂O₄": 2, "O": 2, "H₂O": 1}, "free_energy_kJ_per_mol": 0}, {"form": "[VO(C₂O₄)(OH)₂(H₂O)]⁻", "spin": "singlet", "shape": "octahedral", "donors": {"carboxyl O of C₂O₄": 2, "H₂O": 1, "OH": 2, "O": 1}, "free_energy_kJ_per_mol": 19}]}, "its_clusters_with_outer_waters": [{"hydrogen_bonds_given_to_the_outer_waters": 2, "hydrogen_bonds_taken_from_them": 8, "ωB97M-V_charge_on_them_e": -0.12, "B3LYP-D4_bonds_to_the_centre_Å": {"carboxyl O of C₂O₄": [1.99, 2.016], "O": [1.615, 1.625], "H₂O": [1.989]}, "ωB97M-V_chemical_potential_less_that_with_no_outer_waters_kJ_per_mol": -12.8}], "the_first_cluster's_B3LYP-D4_atoms_Å": "V 0.000 0.000 0.000; O 3.349 -1.902 -1.250; C 2.315 -1.527 -0.711; O 1.687 -0.430 -0.964; C 1.592 -2.343 0.393; O 0.619 -1.690 0.908; O 1.923 -3.486 0.712; O 0.314 1.578 0.231; O -1.045 -0.178 -1.218; O -1.219 -0.129 1.566; H -1.958 0.566 1.617; H -1.641 -1.042 1.704; O -2.956 1.756 -1.984; H -2.630 2.481 -1.408; H -2.271 1.064 -1.869; O 5.644 -2.968 2.387; H 6.403 -3.465 2.728; H 5.596 -3.202 1.424; O -4.698 0.491 -0.320; H -4.190 0.998 -1.007; H -5.635 0.673 -0.486; O -0.531 -4.562 1.828; H -0.387 -4.874 2.735; H 0.349 -4.253 1.529; O -3.325 -1.914 -0.757; H -3.933 -1.159 -0.591; H -2.499 -1.472 -1.033; O -1.779 3.392 -0.029; H -1.553 4.330 0.060; H -0.931 2.898 0.022; O -2.385 -2.455 1.786; H -1.731 -3.193 1.778; H -2.774 -2.423 0.879; O 3.172 -3.892 3.315; H 2.629 -3.789 2.514; H 4.062 -3.578 3.033; O -3.124 1.642 1.663; H -2.734 2.386 1.150; H -3.798 1.256 1.057; O 3.504 -5.667 -0.073; H 2.880 -4.933 0.108; H 3.234 -6.016 -0.936; O 5.377 -3.607 -0.262; H 4.712 -2.972 -0.601; H 4.869 -4.449 -0.229; O 0.406 2.567 2.910; H 0.420 2.216 1.997; H -0.234 2.002 3.368"}], "notes_on_the_results": {"doubts": ["[VO₂(OH)₂]⁻: CCSD's T1 diagnostic is large, at 0.032, so CCSD(T) is less sure than usual."]}, "run_times": ["a search by a learned potential (OrbMol-v2, with a cheap continuum), with single points by B3LYP-D4 in C-PCM water in PySCF, 3 runs (3 to 13 atoms): 18 to 84 s each on 8 vCPUs (AMD EPYC).", "relaxation of the likeliest forms by B3LYP-D4 in C-PCM water, in PySCF, 5 runs (3 to 10 atoms): 17 to 117 s each on 4 vCPUs (AMD EPYC, Intel Xeon).", "a search by a learned potential (OrbMol-v2, with a cheap continuum), with single points and forces by B3LYP-D4 in C-PCM water in PySCF (16 atoms): 152 s on 8 vCPUs (AMD EPYC).", "a search by a learned potential (OrbMol-v2, with a cheap continuum and a closed-shell stand-in for the centre), with single points by B3LYP-D4 in C-PCM water in PySCF (13 atoms): 62 s on 8 vCPUs (AMD EPYC).", "a search by a learned potential (OrbMol-v2, with a cheap continuum and a closed-shell stand-in for the centre), with single points and forces by B3LYP-D4 in C-PCM water in PySCF (16 atoms): 234 s on 8 vCPUs (Intel Xeon).", "vibrations by B3LYP-D4 in C-PCM water, in PySCF, 3 runs (3 to 8 atoms): 5 to 92 s each on 4 vCPUs (AMD EPYC).", "def2-TZVPD single points in PySCF, in four functionals in SMD water, and in ωB97M-V also in C-PCM and a vacuum, 11 runs (3 to 15 atoms): 11 to 713 s each on 4 vCPUs (AMD EPYC, Intel Xeon).", "a search for forms with more bound waters by a learned potential (OrbMol-v2, with a cheap continuum), with single points by B3LYP-D4 in C-PCM water in PySCF, 2 runs (13 to 18 atoms): 42 to 59 s each on 8 vCPUs (Intel Xeon).", "a search of outer waters by a learned potential (OrbMol-v2, with a cheap continuum), 8 runs (43 to 51 atoms): 366 to 1,128 s each on 32 vCPUs (AMD EPYC, Intel Xeon).", "relaxation with outer waters by B3LYP-D4 in C-PCM water, in PySCF, 13 runs (43 to 51 atoms): 292 to 1,458 s each on 16 vCPUs (AMD EPYC, Intel Xeon).", "a search of outer waters by a learned potential (OrbMol-v2, with a cheap continuum), with a closed-shell stand-in for the centre, 5 runs (43 to 51 atoms): 455 to 1,927 s each on 32 vCPUs (AMD EPYC, Intel Xeon).", "vibrations with outer waters by B3LYP-D4 in C-PCM water, in PySCF, 8 runs (43 to 48 atoms): 1,257 to 2,607 s each on 32 vCPUs (AMD EPYC, Intel Xeon).", "def2-TZVPD single points in PySCF, in three functionals in SMD water, 7 runs (43 to 48 atoms): 637 to 1,617 s each on 16 vCPUs (AMD EPYC, Intel Xeon).", "a search by a learned potential (OrbMol-v2, with a cheap continuum), with single points and forces by B3LYP-D4 in C-PCM water in PySCF (21 atoms): 468 s on 16 vCPUs (AMD EPYC).", "relaxation of the likeliest forms by B3LYP-D4 in C-PCM water, in PySCF, 2 runs (15 atoms): 448 to 629 s each on 8 vCPUs (AMD EPYC).", "a search by a learned potential (OrbMol-v2, with a cheap continuum and a closed-shell stand-in for the centre), with single points and forces by B3LYP-D4 in C-PCM water in PySCF (21 atoms): 723 s on 16 vCPUs (AMD EPYC).", "vibrations by B3LYP-D4 in C-PCM water, in PySCF, 3 runs (12 to 15 atoms): 142 to 323 s each on 16 vCPUs (AMD EPYC, Intel Xeon).", "def2-TZVPD single points in PySCF, in three functionals in SMD water (51 atoms): 1,225 s on 32 vCPUs (Intel Xeon)."]}